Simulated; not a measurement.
{"formula": "Ti9In2Ga", "space_group": "P4/mmm", "property": "a calculation that gave no result", "of": {"calculation": "the spins' linear response", "settings": {"transition": "Curie", "functional": "r2SCAN"}}, "method": {"name": "the spins' linear response, for the crystal as relaxed in r²SCAN", "program": "dft"}, "notes": ["The remaining notes are on the crystal's structure and ground state.", "r²SCAN can give a metal moments that are too large, or that the real one lacks, and can choose the wrong order."], "structure": {"cell": {"a": 4.171, "c": 12.457}, "sites": [["Ti", "1a", 0, 0, 0], ["Ti", "2e", 0, 0.5, 0.5], ["Ti", "2g", 0, 0, 0.3267], ["Ti", "4i", 0, 0.5, 0.1573], ["In", "2h", 0.5, 0.5, 0.3291], ["Ga", "1c", 0.5, 0.5, 0]], "relaxed_in": "r²SCAN", "starting_structure": "a calculated one from the Alexandria database"}, "ground_state": {"method": "r²SCAN", "program": "dft", "energy_above_hull_meV_per_atom": 15, "magnetic_order": "ferromagnetic"}, "notes_on_the_results": {"notes": ["The calculation in r²SCAN gave no ordering temperature. On the response's finer mesh some of its spins lose over half of their moment, which makes it another magnetic state, so there are no values."]}, "run_times": {"this_calculation": ["r²SCAN single point (12 atoms, 100 k-points, spin-polarised, light settings): 15 s on 4 vCPUs (AMD EPYC).", "r²SCAN single point with exchange couplings (12 atoms, 432 k-points, spin-polarised): 51 min on 16 vCPUs (AMD EPYC).", "Together these used 14 vCPU-hours."]}}